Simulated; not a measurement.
{"formula": "Na2BeSnCl6", "space_group": "R3", "property": "orbital make-up of the electronic states", "method": {"name": "r²SCAN+rVV10, with Löwdin's projections of the states", "program": "our DFT code", "known_error": "In our tests on 61 crystals, our DFT code and VASP agreed within 0.05 eV on a centre and 1 point on a share nine times in ten, but another choice of orbitals often changes a share by 10 to 60% of itself, and typically moves a centre by 0.1 eV, or by 0.3 for an early metal's d and 0.7 for a metal's p."}, "notes": ["Our DFT code projects the states on free atoms' orbitals, made orthogonal by Löwdin's method, and our own script averages over energy, so counts and shares are approximate.", "A shell's centre is the mean energy of the middle 80% of its filled states, over all its element's atoms, and its marks are the means around their 10% and 90% points. Its count includes its share of the bonds, so a formally empty shell has one too.", "Energies are from the valence-band top, and states are counted down to −17 eV. A shell may have gaps between its marks, so its centre is a mean and needn't be a level. Weight in a distant band can pull a mark far out, and the centre too.", "The shares of the highest filled and the lowest empty state are means over any states that are degenerate with them. Those within 0.3 eV can differ, since a flatter band nearby can outweigh that state.", "The rest of the states lies in shells that aren't named, such as most elements' outer s, or in no orbital, as between the atoms. Most metals' empty p shells aren't projected on, so their neighbours' counts and shares take in part of that weight.", "These states are calculated without spin–orbit coupling, which would split Sn 5p.", "The remaining notes are on the crystal's structure and ground state.", "The gap of a halide in r²SCAN+rVV10 is typically 25 to 35% too narrow, by our tests."], "values": {"filled_shells": {"Sn 5s": {"electrons_per_atom": 1.8, "centre_eV": -4.18, "lower_mark_eV": -8.1, "upper_mark_eV": 0.0}, "Sn 5p": {"electrons_per_atom": 1.5, "centre_eV": null, "lower_mark_eV": null, "upper_mark_eV": -0.4}, "Cl 3p": {"electrons_per_atom": 5.5, "centre_eV": -2.55, "lower_mark_eV": -4.3, "upper_mark_eV": -1.4}}, "shares_within_0.3_eV_of_the_valence_band_top_percent": {"Cl 3p": 55, "Sn 5s": 31, "Sn 5p": 11, "the rest": 3}, "shares_within_0.3_eV_of_the_conduction_band_bottom_percent": {"Sn 5p": 60, "Cl 3p": 14, "Sn 5s": 1, "the rest": 25}, "shares_of_the_highest_filled_state_percent": {"Cl 3p": 56, "Sn 5s": 32, "Sn 5p": 10, "the rest": 2}, "shares_of_the_lowest_empty_state_percent": {"Sn 5p": 60, "Cl 3p": 12, "the rest": 29}}, "structure": {"cell": {"a": 6.632, "c": 19.976}, "sites": [["Na", "3a", 0, 0, 0], ["Na", "3a", 0, 0, 0.4955], ["Be", "3a", 0, 0, 0.2539], ["Sn", "3a", 0, 0, 0.8095], ["Cl", "9b", 0.0085, 0.6757, 0.4114], ["Cl", "9b", 0.0353, 0.3075, 0.254]], "relaxed_in": "r²SCAN+rVV10", "starting_structure": "a calculated one from the Alexandria database"}, "ground_state": {"method": "r²SCAN+rVV10", "program": "our DFT code", "energy_above_hull_meV_per_atom": 71, "magnetic_order": "none"}, "notes_on_the_results": {"notes": ["Part of Sn 5p lies far down, among the s bands, which pull its lower mark down to −14.5 eV, and can pull its centre too, which comes out at −4.24 eV, so neither is given as a value."]}, "run_times": {"this_property": ["Our DFT code, r²SCAN+rVV10 single point with density of states (10 atoms, 5×5×5 k-mesh, 10×10×10 k-mesh for the density of states): 50 s on 16 vCPUs (Intel Xeon)."]}}